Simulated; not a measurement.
{"formula": "Zr9V4S", "space_group": "Cmcm", "property": "orbital make-up of the electronic states", "method": {"name": "r²SCAN, with Löwdin's projections of the states", "program": "our DFT code", "known_error": "In our tests on 61 crystals, our DFT code and VASP agreed within 0.05 eV on a centre and 1 point on a share nine times in ten, but another choice of orbitals often changes a share by 10 to 60% of itself, and typically moves a centre by 0.1 eV, or by 0.3 for an early metal's d and 0.7 for a metal's p."}, "notes": ["Our DFT code projects the states on free atoms' orbitals, made orthogonal by Löwdin's method, and our own script averages over energy, so counts and shares are approximate.", "A shell's centre is the mean energy of the middle 80% of its filled states, over all its element's atoms, and its marks are the means around their 10% and 90% points. Its count includes its share of the bonds, so a formally empty shell has one too.", "Energies are from the Fermi level, and states are counted down to −17 eV. A shell may have gaps between its marks, so its centre is a mean and needn't be a level. Weight in a distant band can pull a mark far out, and the centre too.", "Densities of states are of both spins, and are converged to about 5%, except beside narrow peaks and in dips. Those at the Fermi level are averaged over about 0.1 eV, so beside a steep edge they take in its tail.", "The rest of the states lies in shells that aren't named, such as most elements' outer s, or in no orbital, as between the atoms. Most metals' empty p shells aren't projected on, so their neighbours' counts and shares take in part of that weight.", "The remaining notes are on the crystal's structure and ground state.", "r²SCAN can give a metal moments that are too large, or that the real one lacks, and can choose the wrong order."], "caution": "The crystal's structure or ground state is in some doubt; see the notes after the results.", "values": {"filled_shells": {"Zr 4d": {"electrons_per_atom": 3.1, "centre_eV": -1.41, "lower_mark_eV": -3.4, "upper_mark_eV": -0.3}, "V 3d": {"electrons_per_atom": 3.9, "centre_eV": -1.16, "lower_mark_eV": -2.4, "upper_mark_eV": -0.3}, "S 3p": {"electrons_per_atom": 4.5, "centre_eV": -5.91, "lower_mark_eV": -6.2, "upper_mark_eV": -3.3}}, "states_at_the_fermi_level_per_eV_per_atom": 1.02, "mean_states_per_eV_per_atom_in_ranges_from_the_fermi_level": {"−1.5 to 0 eV": 1.43, "−0.3 to 0 eV": 1.11, "0 to 0.3 eV": 1.08, "0 to 1.5 eV": 1.05}, "shares_at_the_fermi_level_percent": {"Zr 4d": 57, "V 3d": 28, "S 3p": 1, "the rest": 13}, "states_at_the_fermi_level_per_eV_per_atom_of_its_element": {"Zr 4d": 0.91, "V 3d": 1.02, "S 3p": 0.11}}, "structure": {"cell": {"a": 8.376, "b": 15.443, "c": 8.609}, "sites": [["Zr", "4c", 0, 0.4458, 0.25], ["Zr", "8f", 0, 0.194, 0.5391], ["Zr", "8g", 0.1947, 0.2681, 0.25], ["Zr", "16h", 0.1984, 0.4045, 0.5568], ["V", "4a", 0, 0, 0], ["V", "4c", 0, 0.1008, 0.25], ["V", "8g", 0.1631, 0.9488, 0.25], ["S", "4c", 0, 0.6842, 0.25]], "relaxed_in": "r²SCAN", "starting_structure": "a calculated one from the Materials Project"}, "ground_state": {"method": "r²SCAN", "program": "our DFT code", "energy_above_hull_meV_per_atom": 44, "magnetic_order": "antiferromagnetic", "kind_of_order_is_decided_in_this_method": false}, "notes_on_the_results": {"notes": ["Within 1.5 eV of the Fermi level the density of states, per eV and atom and averaged over about 0.1 eV, is highest (1.66) at −0.45 eV. Within 1.5 eV of the Fermi level it is lowest (0.95) at the lower end of that range.", "The remaining notes are on the crystal's structure and ground state.", "The crystal's relaxation began in space group P6_3/mmc with 28 atoms in the primitive cell, and didn't keep that symmetry.", "The magnetic order is undecided, since the lowest states are too close to rank with confidence."]}, "run_times": {"this_property": ["Our DFT code, r²SCAN single point with density of states (56 atoms, 60 k-points, 320-point k-mesh for the density of states, spin-polarised): 14 min on 16 vCPUs (AMD EPYC)."]}}